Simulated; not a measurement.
{"formula": "Cs2VI2Cl4", "space_group": "Immm", "property": "band gap", "method": {"name": "HSE06, without phonons or spin–orbit coupling", "program": "dft", "known_error": "In our tests on 44 magnetic insulators of 3d metals, HSE06 missed the measured gap, mostly an edge of absorption, by 0.7 eV on average, and was usually too wide."}, "notes": ["The least direct gap is taken within one spin.", "Spin–orbit coupling, which is left out, may narrow this gap.", "In our tests on 207 iodides, it took 0.2 eV off the gap in the median, and up to 0.5.", "HSE06 can hold up moments and open a false gap in a compound that is really a metal, as many with one d electron or a mixed valence are.", "HSE06 with spin–orbit coupling isn't set up here for magnets.", "Coordinates of k are in the reciprocal axes of the conventional cell.", "The remaining notes are on the crystal's structure and ground state.", "The ground state's two gaps alone don't show whether spin–orbit coupling has inverted the bands.", "r²SCAN+U+rVV10 can choose the wrong magnetic order, or give one to a crystal that really has none.", "A U can give moments to a compound with one d electron that really has none, as it does the metal SrVO₃, and VO₂, whose ions really pair.", "With a U, an order of the d orbitals can distort a crystal far more than it really does."], "caution": "The crystal's structure or ground state is in some doubt; see the notes after the results.", "values": {"band_gap_eV": 1.34, "gap_type": "between opposite spins", "valence_top_at": "Γ", "conduction_bottom_at": "zone-boundary point k = (0, 0, 1)", "least_direct_gap_eV": 1.42, "least_direct_gap_at": "Γ", "band_gap_with_spin_orbit_eV": null, "sizes_of_the_largest_moments_within_atomic_spheres_μB": {"V": 0.99}}, "structure": {"cell": {"a": 7.756, "b": 7.764, "c": 9.811}, "sites": [["Cs", "4i", 0, 0, 0.2502], ["V", "2b", 0, 0.5, 0.5], ["I", "4j", 0.5, 0, 0.2813], ["Cl", "8n", 0.2881, 0.209, 0]], "relaxed_in": "r²SCAN+U+rVV10 (U = 1 eV on V)", "starting_structure": "a calculated one from the Alexandria database"}, "ground_state": {"method": "r²SCAN+U+rVV10", "program": "dft", "energy_above_hull_meV_per_atom": 95, "band_gap_eV": 0.48, "band_gap_with_spin_orbit_eV": 0.27, "magnetic_order": "ferromagnetic", "kind_of_order_is_decided_in_this_method": false}, "notes_on_the_results": {"notes": ["The valence top is in the minority spin, and the conduction bottom in the other.", "The remaining notes are on the crystal's structure and ground state.", "The crystal's structure is within 0.1 Å of space group I4/mmm.", "The crystal's relaxation began in space group I4/mmm with 9 atoms in the primitive cell, and didn't keep that symmetry.", "The magnetic order is undecided, since the lowest states are too close to rank with confidence. The spins lie 7.4 Å or more apart and hardly couple, so they would be paramagnetic at all but the lowest temperatures.", "The gap depends on the order: in r²SCAN+U+rVV10 and on the same k-points, another state, with opposed spins and no net moment, has a gap that is 0.08 eV wider."]}, "run_times": {"this_property": ["HSE06 single point with band energies (9 atoms, 3×3×3 k-mesh, bands at 5 k-points, spin-polarised): 35 s on 16 vCPUs (Intel Xeon)."]}}